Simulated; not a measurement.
{"formula": "YAu2", "space_group": "I4/mmm", "property": "relaxed structure and ground state", "method": {"name": "r²SCANh", "program": "dft", "in_general": "The crystal is relaxed with density functional theory in a plane-wave PAW code, using r²SCANh, a hybrid of r²SCAN with a tenth of exact exchange, with spin. DFT starts from a learned potential's guess (PET-MAD or PET-OMat) where that lies near the starting structure, and from the starting structure too where the guess goes far. A few collinear magnetic orders are tried wherever a moment survives, and the relaxation keeps the starting symmetry unless such an order lowers it. All this is at 0 K, for perfectly ordered crystals, without zero-point energy, spin–orbit coupling, a Hubbard U or long-range dispersion forces. Here r²SCAN relaxes each crystal first and searches its magnetic orders. r²SCANh then relaxes it again on a coarser k-mesh, and its energy is corrected to the usual mesh by the change that r²SCAN shows between the two. That leaves an error of about 2 meV per atom in an insulator, and up to 20 in a metal. Where both functionals give a crystal no moments and a gap of over 0.15 eV, and r²SCAN shows that the coarser mesh displaces its structure, that is corrected in the same way."}, "notes": ["r²SCANh began from r²SCAN's result, and ran on a coarser k-mesh. Its energy is corrected to the usual mesh by the change that r²SCAN shows between the two, which in a metal leaves it uncertain by 5 to 20 meV per atom."], "structure": {"cell": {"a": 3.721, "c": 9.005}, "sites": [["Y", "2a", 0, 0, 0], ["Au", "4e", 0, 0, 0.3348]], "relaxed_in": "r²SCANh", "starting_structure": "a calculated one from the Materials Project", "before_relaxation": {"space_group": "I4/mmm", "cell": {"a": 3.723, "c": 9.031}, "sites": [["Y", "2a", 0, 0, 0], ["Au", "4e", 0, 0, 0.3349]]}}, "values": {"volume_Å3_per_atom": 20.78, "density_g_per_cm3": 12.86, "formation_energy_eV_per_atom": -0.922, "band_gap_eV": 0.0, "magnetic_order": "none"}, "notes_on_the_results": {"notes": ["Relaxed YAu₂: space group I4/mmm, 3 atoms in the primitive cell, 20.78 Å³ per atom, 12.86 g/cm³", "Neighbours: Y has 10 Au (2 at 3.01 and 8 at 3.02 Å). Au has 5 Au (1 at 2.98 and 4 at 3.04 Å) and 5 Y (1 at 3.01 and 4 at 3.02 Å). The shortest Y–Y distance is 3.72 Å.", "Formation energy: −0.922 eV per atom, from hcp Y (space group P6_3/mmc, ferromagnetic in the lowest state that our search found in r²SCANh, unlike the real metal; the moments lower it by about 75 meV per atom) and fcc Au (space group Fm-3m).", "Magnetism: no moments. No lower state with moments came from a search in r²SCAN.", "r²SCAN had relaxed the crystal to 20.87 Å³ per atom.", "Band gap (r²SCANh): none, so it is a metal."]}, "run_times": {"this_calculation": ["r²SCAN single point, 6 runs (3 atoms): from 3 s (147 k-points, spin-polarised) to 8 s (3,888 k-points) on 4 vCPUs, summing to 30 s.", "r²SCAN relaxation, 2 runs (3 atoms, 4 steps): 6 s (576 k-points) and 23 s (3,888 k-points) on 4 vCPUs (Intel Xeon 6975P-C).", "r²SCANh relaxation (3 atoms, 432 k-points, 4 steps): 90 s on 16 vCPUs (Intel Xeon).", "Together these used 28 vCPU-minutes."]}}